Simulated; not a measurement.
{"formula": "Cs2ZnOs(CN)6", "space_group": "Fm-3m", "property": "Bader charges", "method": {"name": "r²SCAN, with Bader's analysis of the density", "program": "our DFT code", "known_error": "In our tests on over 100 crystals, our DFT code's and VASP's mean charges of an element differed by 0.01 e in the median, and by about 0.3 e at most, in perchlorates, where our DFT code's match a calculation with all the electrons."}, "notes": ["A Bader charge is not an oxidation state: in a salt it's usually smaller, and in an alloy it also counts how the atoms share the space.", "Our own script averages the atoms' charges, and gives any maximum of the density on a bond between two like atoms of a non-metal or metalloid to those atoms.", "The values leave out spin–orbit coupling.", "The remaining notes are on the crystal's structure and ground state.", "The gap in r²SCAN is typically 20 to 30% too narrow, by our tests.", "With spin–orbit coupling a gap in r²SCAN is usually too narrow, so it needn't be nearer the real one than the gap without."], "values": {"mean_charges_e": {"Cs": 0.92, "Zn": 1.44, "Os": 1.21, "C": 0.77, "N": -1.52}, "mean_basin_volumes_Å3": {"Cs": 41.2, "Zn": 8.7, "Os": 14.0, "C": 11.1, "N": 20.6}}, "structure": {"cell": {"a": 10.614}, "sites": [["Cs", "8c", 0.25, 0.25, 0.25], ["Zn", "4a", 0, 0, 0], ["Os", "4b", 0.5, 0.5, 0.5], ["C", "24e", 0.31, 0, 0], ["N", "24e", 0.2, 0, 0]], "relaxed_in": "r²SCAN", "starting_structure": "a calculated one from the Materials Cloud three-dimensional crystals database, as copied in the data set Massive Atomic Diversity"}, "ground_state": {"method": "r²SCAN", "program": "our DFT code", "energy_above_hull_meV_per_atom": 0, "magnetic_order": "none"}, "run_times": {"this_property": ["Our DFT code, r²SCAN single point with Bader charges (16 atoms, 5×5×5 k-mesh): 18 s on 4 vCPUs (AMD EPYC)."]}}